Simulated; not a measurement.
{"formula": "Ca2Al2O5", "space_group": "Fmmm", "property": "band gap", "method": {"name": "HSE06, without phonons or spin–orbit coupling, but for the values that name the coupling", "program": "dft"}, "notes": ["The remaining notes are on the crystal's structure and ground state.", "The crystal lies 28 meV per atom above another structure of this formula, a measured one (COD 9002389) in space group Ima2."], "values": {"band_gap_eV": 5.16, "gap_type": "direct", "valence_top_at": "Γ", "conduction_bottom_at": "Γ", "least_direct_gap_eV": 5.16, "band_gap_with_spin_orbit_eV": 5.16}, "structure": {"cell": {"a": 7.439, "b": 7.616, "c": 14.447}, "sites": [["Ca", "16m", 0, 0.227, 0.1437], ["Al", "8d", 0.25, 0, 0.25], ["Al", "8g", 0.3232, 0, 0], ["O", "8f", 0.25, 0.25, 0.25], ["O", "8h", 0, 0.3356, 0], ["O", "8i", 0, 0, 0.2619], ["O", "16n", 0.2185, 0, 0.1082]], "relaxed_in": "r²SCAN", "starting_structure": "a calculated one from the Alexandria database"}, "ground_state": {"method": "r²SCAN", "program": "dft", "energy_above_hull_meV_per_atom": 28, "band_gap_eV": 4.18, "magnetic_order": "none"}, "notes_on_the_results": {"notes": ["Spin–orbit coupling doesn't change the gap in r²SCAN on this structure, and so is taken not to change HSE06's."], "on_the_method": {"known_error": "In our tests on crystals other than halides to which it gave 4 to 6 eV, HSE06 missed 14 measured band gaps by 0.4 eV on average, nearly always too narrow, and 28 edges of absorption by as much, either way."}}, "run_times": {"this_property": ["HSE06 single point (18 atoms, 32 k-points): 8 s on 16 vCPUs (AMD EPYC).", "r²SCAN+SOC single point with band energies (18 atoms, 45 k-points, with a search for the band edges over many further k-points): 16 s on 16 vCPUs (AMD EPYC).", "Together these used 6.4 vCPU-minutes.", "Of these, the runs added for a study of the band edges with spin–orbit coupling (methods run: r²SCAN+SOC) used 4.3 vCPU-minutes.", "A calculation may also rest on runs that weren't added for it."]}}